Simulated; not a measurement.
{"formula": "Cu3MgV4O14", "space_group": "P1", "property": "relaxed structure and formation energy", "method": {"name": "r²SCAN+U (U = 3 eV on Cu and 1 eV on V)", "program": "dft", "known_error": "On oxides, oxysalts and halides of mono- and divalent Cu in our tests, each left out of the fit of its elements' energies, it missed measured formation enthalpies by 0.02 eV per atom on average. Its competing phases and elements may have used one too. Put on one zero, their energies agreed within 0.13 meV per atom in nine of ten, but about one magnetic run in fifty ended in another state."}, "notes": ["A learned potential took the relaxation's first steps, and DFT finished it. No distortion of lower symmetry was looked for, except any that an order of spins or orbitals brings, so the crystal may be unstable against one.", "The hull is built from a list of measured and predicted phases of these elements, in the same method. Most of those were relaxed by a learned potential and then loosely by DFT, which in a few left the potential's cell as it was.", "The energies of the metals with a U, and of O₂, F₂ and Cl₂, each have a shift that is fitted to measured formation enthalpies.", "A label such as Cu1 counts that element's sites, in the structure's order.", "The formation energy is relative to Cu's fitted energy, hcp Mg, V's fitted energy and O₂'s fitted energy.", "Our list of phases has no other structure of this formula, so none was compared.", "In our tests on ten oxides and oxychlorides of divalent Cu, the gap in r²SCAN with a U missed measured ones by 0.4 eV on average, and was from 1.0 too narrow to 0.4 too wide.", "r²SCAN+U can choose the wrong magnetic order, or give one to a crystal that really has none."], "caution": "Some of these results are doubtful; see the notes after them.", "structure": {"cell": {"a": 5.535, "b": 5.6, "c": 10.124, "alpha": 104.1, "beta": 103.46, "gamma": 92.88}, "sites": [["Cu", "1a", 0, 0, 0], ["Cu", "1a", 0.1512, 0.8488, 0.5007], ["Cu", "1a", 0.6259, 0.6139, 0.5294], ["Mg", "1a", 0.7972, 0.4954, 0.0369], ["V", "1a", 0.3801, 0.776, 0.2243], ["V", "1a", 0.3841, 0.6824, 0.8008], ["V", "1a", 0.8434, 0.2307, 0.3031], ["V", "1a", 0.9372, 0.228, 0.7271], ["O", "1a", 0.0362, 0.0669, 0.3859], ["O", "1a", 0.0868, 0.7638, 0.1166], ["O", "1a", 0.2097, 0.8718, 0.8791], ["O", "1a", 0.2481, 0.3716, 0.7679], ["O", "1a", 0.3741, 0.7135, 0.3833], ["O", "1a", 0.3963, 0.7431, 0.6409], ["O", "1a", 0.5343, 0.0757, 0.2575], ["O", "1a", 0.5342, 0.5723, 0.1412], ["O", "1a", 0.6691, 0.7128, 0.9094], ["O", "1a", 0.7465, 0.397, 0.6471], ["O", "1a", 0.8497, 0.5166, 0.4099], ["O", "1a", 0.8642, 0.2196, 0.8843], ["O", "1a", 0.9234, 0.2515, 0.151], ["O", "1a", 0.9197, 0.9423, 0.617]], "relaxed_in": "r²SCAN+U (U = 3 eV on Cu and 1 eV on V)", "before_relaxation": {"source": "a calculated one from the Materials Project", "space_group": "P1", "cell": {"a": 5.634, "b": 5.689, "c": 10.265, "alpha": 104.01, "beta": 103.42, "gamma": 92.21}, "sites": [["Cu", "1a", 0, 0, 0], ["Cu", "1a", 0.153, 0.8581, 0.5021], ["Cu", "1a", 0.6213, 0.6119, 0.528], ["Mg", "1a", 0.7959, 0.497, 0.0369], ["V", "1a", 0.3776, 0.7838, 0.2265], ["V", "1a", 0.3831, 0.688, 0.8006], ["V", "1a", 0.8361, 0.232, 0.303], ["V", "1a", 0.9346, 0.232, 0.7265], ["O", "1a", 0.0321, 0.0647, 0.385], ["O", "1a", 0.0841, 0.7626, 0.115], ["O", "1a", 0.2144, 0.8847, 0.8836], ["O", "1a", 0.2411, 0.381, 0.7665], ["O", "1a", 0.3732, 0.7183, 0.3863], ["O", "1a", 0.3953, 0.7495, 0.6392], ["O", "1a", 0.5262, 0.0852, 0.2628], ["O", "1a", 0.542, 0.5842, 0.1455], ["O", "1a", 0.6688, 0.7079, 0.9071], ["O", "1a", 0.7374, 0.3999, 0.645], ["O", "1a", 0.8456, 0.5201, 0.4104], ["O", "1a", 0.8631, 0.2192, 0.8848], ["O", "1a", 0.9101, 0.2455, 0.1468], ["O", "1a", 0.9233, 0.9453, 0.6166]]}}, "values": {"formation_energy_eV_per_atom": -2.013, "energy_above_hull_meV_per_atom": 3, "band_gap_eV": 2.04, "gap_is_direct": false, "least_direct_gap_eV": 2.17, "density_g_per_cm3": 3.63, "volume_Å3_per_atom": 13.37, "magnetic_order": "ferrimagnetic", "kind_of_order_is_decided_in_this_method": false, "net_moment_μB_per_formula_unit": 1.0, "dimensions_of_bonding": 3, "is_polar": true, "nearest_neighbours_Å": {"V–O": 1.64, "Cu–O": 1.92, "Mg–O": 1.99}, "neighbours": {"Cu1, Cu2 and Cu3": "5 O (4 at 1.92 to 1.99 and 1 at 2.23 to 2.29 Å)", "Mg": "5 O at 1.99 to 2.04 Å", "V1, V2, V3 and V4": "4 O at 1.64 to 1.78 Å [VO₄ tetrahedron]", "O1, O3 and O10": "1 V at 1.65 to 1.66 Å and 1 Cu at 1.92 to 1.94 Å (V–O–Cu 159 to 160°)", "O2, O12 and O13": "1 V at 1.72 to 1.74 Å, 1 Cu at 1.95 to 1.98 Å and 1 Mg at 2.01 to 2.04 Å", "O4 and O7": "2 V at 1.76 to 1.78 Å (134 to 140° apart)", "O5 and O6": "1 V at 1.74 to 1.75 Å and 2 Cu at 1.94 to 1.99 Å", "O8": "1 V at 1.64 Å and 1 Mg at 1.99 Å", "O9": "1 V at 1.67 Å, 1 Mg at 2.02 Å and 1 Cu at 2.23 Å", "O11 and O14": "1 V at 1.69 to 1.70 Å and 2 Cu (1 at 1.93 to 1.94 and 1 at 2.25 to 2.29 Å)"}, "shortest_distances_of_other_pairs_Å": {"Cu–Cu": 2.98, "Cu–Mg": 3.02, "Cu–V": 3.21, "V–V": 3.28, "Mg–V": 3.31}, "lowest_mixture_of_other_formulas": [{"formula": "Cu2V2O7", "space_group": "C2/c", "share_of_atoms": 0.75, "formation_energy_eV_per_atom": -1.791, "structure_is_from": "the Materials Project"}, {"formula": "Mg2V2O7", "space_group": "P2_1/c", "share_of_atoms": 0.25, "formation_energy_eV_per_atom": -2.691, "structure_is_from": "the Materials Project"}], "energy_above_that_mixture_meV_per_atom": 3}, "notes_on_the_results": {"notes": ["The magnetic order is undecided, since the lowest states are too close to rank with confidence.", "The gap depends on the order: in r²SCAN+U and on the same k-points, another state, with opposed spins and no net moment, has a gap that is 0.10 eV wider.", "Occupations of the d shells' natural orbitals, out of 1 for each spin, with U = 3 eV on Cu and 1 eV on V: Cu1, majority 0.99 × 4, 0.98 and minority 0.99 × 3, 0.98, 0.30; Cu2, majority 0.99 × 4, 0.98 and minority 0.99 × 3, 0.98, 0.31; Cu3, majority 0.99 × 4, 0.98 and minority 0.99 × 3, 0.98, 0.30; V1, 0.36, 0.35, 0.33, 0.30, 0.28 in both spins. Other sites are left out.", "The electrons with a U may settle in several states, and this is the lowest that a search found in this cell.", "The band gap is indirect, from the zone-boundary point k = (0.5, 0.5, −0.5) to a point near k = (0.13, 0.13, −0.47). Both edges of the gap belong to the minority spin. The least direct gap within one spin lies at a point near k = (0.33, 0.32, −0.52). Here k is in the reciprocal axes of the conventional cell."]}, "run_times": {"relaxation_and_ground_state": ["The learned potential PET-OMat, first guess at the structure, which DFT may not use (22 atoms): 14 s on 4 vCPUs (Intel Xeon).", "r²SCAN+U single point, 4 runs (22 atoms): from 22 s (24 k-points, spin-polarised, light settings) to 89 s (36 k-points, spin-polarised) on 4 vCPUs, summing to 3.1 min.", "r²SCAN+U single point, 40 runs (spin-polarised): from 10 s (22 atoms, 24 k-points, light settings) to 65 s (22 atoms, 192 k-points) on 16 vCPUs (AMD EPYC), summing to 22 min.", "r²SCAN+U single point, 3 runs (spin-polarised): from 5 s (22 atoms, 144 k-points) to 8 s (44 atoms, 96 k-points) on one H100 GPU, summing to 20 s.", "r²SCAN+U search for the lowest filling of the orbitals, 2 runs (22 atoms, 12 k-points, spin-polarised, light settings): 52 s to 3.0 min each on 4 vCPUs (Intel Xeon).", "r²SCAN+U relaxation (22 atoms, 36 k-points, spin-polarised, 8 steps): 49 s on 16 vCPUs (Intel Xeon).", "r²SCAN+U single point with band energies (22 atoms, 192 k-points, bands at 158 k-points, spin-polarised): 7 s on one H100 GPU.", "r²SCAN+U single point with band energies, 2 runs (22 atoms, 192 k-points, spin-polarised): 60 s (bands at 30 k-points) and 91 s (bands at 52 k-points) on 16 vCPUs (AMD EPYC).", "Together these used 7.3 vCPU-hours and 27 s of an H100."]}}